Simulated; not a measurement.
{"formula": "Zr2Se", "space_group": "P4/nmm", "property": "Bader charges", "method": {"name": "r²SCAN, with Bader's analysis of the density", "program": "our DFT code", "known_error": "In our tests on over 100 crystals, our DFT code's and VASP's mean charges of an element differed by 0.01 e in the median, and by about 0.3 e at most, in perchlorates, where our DFT code's match a calculation with all the electrons."}, "notes": ["Sites are numbered by element in the order of the structure's list, and are given only where an element's atoms differ by 0.05 e or more.", "A Bader charge is not an oxidation state: in a salt it's usually smaller, and in an alloy it also counts how the atoms share the space.", "Our own script averages the atoms' charges, and gives any maximum of the density on a bond between two like atoms of a non-metal or metalloid to those atoms.", "Electrons between the atoms, as in an electride, count as an atom's unless the density has a maximum there.", "The remaining notes are on the crystal's structure and ground state.", "r²SCAN can give a metal moments that are too large, or that the real one lacks, and can choose the wrong order."], "caution": "The crystal's structure or ground state is in some doubt; see the notes after the results.", "values": {"mean_charges_e": {"Zr": 0.66, "Se": -1.31}, "charges_of_unlike_sites_e": {"Zr1": 0.36, "Zr2": 0.95}, "mean_basin_volumes_Å3": {"Zr": 19.8, "Se": 25.3}}, "structure": {"origin_choice": 2, "cell": {"a": 3.73, "c": 9.319}, "sites": [["Zr", "2c", 0.25, 0.25, 0.0753], ["Zr", "2c", 0.25, 0.25, 0.714], ["Se", "2c", 0.25, 0.25, 0.3774]], "relaxed_in": "r²SCAN", "starting_structure": "a calculated one from the Alexandria database"}, "ground_state": {"method": "r²SCAN", "program": "our DFT code", "energy_above_hull_meV_per_atom": 72, "magnetic_order": "ferromagnetic", "kind_of_order_is_decided_in_this_method": false}, "notes_on_the_results": {"notes": ["The remaining notes are on the crystal's structure and ground state.", "The crystal lies 72 meV per atom above another structure of this formula, a measured one (COD 2107069) in space group Pnnm.", "The magnetic order is undecided, since the lowest states are too close to rank with confidence."]}, "run_times": {"this_property": ["Our DFT code, r²SCAN single point with Bader charges (6 atoms, 784 k-points, spin-polarised): 2.0 min on 4 vCPUs (Intel Xeon)."]}}